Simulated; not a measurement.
{"material": "amorphous SiO₂/largely crystalline HfO₂ with an oxide layer of 50% Ca and 50% V", "family": "dipole layers between amorphous silica and largely crystalline hafnia", "design": {"dopant": "V", "codopant": "Ca", "share": 50}, "added_cations_1e14_per_cm2": {"Ca": 3.63, "V": 3.63}, "method": "Learned potentials made this structure. NEP89 quenched the two films, and PET-MAD relaxed them, and then, with every mass set to 25 u, melted the middle of the stack at 5000 K, held it at 3200 K for 4.5 ps, cooled it to 1400 K in 9 ps and then to 100 K, and relaxed it. r²SCAN at 500 eV (PAW, Γ point, dipole correction) then relaxed it for up to 12 steps, towards 0.12 eV/Å. Atoms tagged 0 stayed where the potentials put them, and those tagged 2 moved as one body. The undoped stacks' and crystalline oxides' values were calculated beforehand in the DFT code, with the same PAW files. A threshold shift is the vacuum step of a blank, which is the same stack with a layer of HfO₂, less this stack's.", "check_against_measurements": "This method missed its check: for six elements, differences between mean shifts were 0.32 V off, where 0.25 was allowed and predicting no change gives 0.44. That supports a large change's direction, and not its size. The other quantities are unchecked. No measured shift was compared for Ca. No measured shift was compared for V.", "limits": "There is no silicon channel, gate metal or fixed charge, and the layer was put at the interface by hand. The potentials have no explicit long-range electrostatics. PET-MAD's energies favour large dipoles more than r²SCAN's do, so it probably exaggerates differences between layers. The slab's free faces can set its gap. The melt's height is fixed by an assumed volume for each oxide, which the added thickness mostly repeats.", "note": "This is one small glass. Its step scatters from glass to glass by 0.6 to 1.2 V, depending on the layer, so only the mean of many is a prediction. A state's shares are as the DFT code divides it among the atoms, and another division would give other shares.", "zero_of_the_shifts": "The blank only adds HfO₂ to HfO₂, which should shift nothing, yet its vacuum step lies 0.26 ± 0.05 V from that of the stack with no layer, for an unknown cause. So the zero of these shifts is unsure by about that much, and those from the blank were mostly more negative than the measured ones.", "threshold_shift_of_all_cells_V": {"mean": -0.454, "standard_error": 0.074, "cells": 126, "mean_from_the_stack_with_no_layer": -0.197}, "r2SCAN": {"vacuum_step_hafnia_less_silica_eV": -1.819, "slab_gap_eV": 1.123, "highest_filled_state_shares": {"O": 0.94, "Si": 0.04, "Hf": 0.0, "Ca": 0.02, "V": 0.0}, "lowest_empty_state_shares": {"O": 0.23, "Si": 0.0, "Hf": 0.02, "Ca": 0.0, "V": 0.74}, "threshold_shift_V": 0.211, "largest_force_left_eV_per_angstrom": 0.06, "dopants": {"Ca": {"effective_coordination_number": 4.13, "oxygen_bond_angstrom": 2.301, "share_of_its_oxygens_on_Si": 0.62, "share_of_its_oxygens_on_Hf": 0.38}, "V": {"effective_coordination_number": 4.1, "oxygen_bond_angstrom": 1.737, "share_of_its_oxygens_on_Si": 0.12, "share_of_its_oxygens_on_Hf": 0.62}}, "Si_O_Si_bridges": 41, "oxygens_on_one_Si": 14, "O_O_bonds": 0}, "structure_from_the_learned_potentials": {"cell_angstrom": [10.5, 10.5, 29.0], "elements": "O O O Si O Si O Si O O O Si Si O Si O Si O O Si O O O Si Si O O O Si Si O Si O Si O Si O Si O Si O O Si O Si O O O O Si O O O O O O O O O O Si O Si O Si O O O O O Si O Hf Hf O Hf O O O O O O Hf O Hf Hf O Hf O Hf O O O O O Hf Hf Hf O O Hf O Hf O O O O Hf Hf O O O Hf O O O Hf O O Hf O O O Hf O O O O O O Hf O Hf O O O Hf O O Hf O O Hf O O Ca O O V V O V O O Ca V O Ca O O O O O O O Ca", "tags": "1110100110100011111010010000001110010101011001001011010100111100100011102221121221221211112211121112121211212121221211222122212121112122121212211111111111111111111111", "positions_angstrom": [[2.547, 5.705, 9.826], [9.474, 7.263, 13.119], [4.416, 0.905, 9.802], [3.048, 6.274, 8.409], [5.737, 5.848, 9.829], [3.704, 4.766, 5.944], [3.866, 1.414, 7.454], [5.887, 8.952, 11.334], [9.118, 0.542, 12.315], [5.513, 8.206, 5.329], [6.355, 2.579, 17.997], [8.765, 9.824, 6.262], [5.03, 0.634, 8.271], [2.208, 0.648, 5.505], [2.66, 8.996, 11.297], [4.243, 8.846, 11.442], [5.643, 7.239, 8.957], [6.237, 8.52, 9.75], [8.423, 1.509, 9.809], [8.962, 6.721, 6.453], [2.486, 2.89, 10.187], [8.94, 5.704, 7.733], [10.147, 10.12, 5.418], [2.486, 5.97, 11.437], [7.987, 1.631, 8.249], [7.657, 6.452, 5.483], [0.04, 3.918, 8.89], [5.44, 9.821, 7.38], [5.764, 9.775, 5.773], [8.961, 4.293, 8.529], [2.042, 9.932, 12.543], [4.894, 9.474, 15.322], [1.08, 1.478, 8.677], [3.611, 1.467, 5.854], [2.461, 5.691, 5.341], [4.384, 4.382, 15.421], [8.666, 0.412, 7.452], [2.819, 0.615, 13.393], [1.766, 6.825, 7.588], [1.039, 10.393, 9.025], [6.324, 6.992, 7.527], [8.244, 4.544, 9.914], [3.84, 2.148, 10.723], [6.371, 1.542, 8.321], [6.106, 6.777, 5.921], [6.358, 10.342, 11.876], [8.414, 3.063, 7.599], [5.112, 5.533, 5.518], [2.236, 9.681, 9.888], [1.471, 6.856, 5.979], [6.587, 7.656, 12.052], [10.266, 10.196, 10.033], [4.819, 0.511, 5.177], [1.599, 4.995, 12.285], [8.879, 8.308, 6.858], [4.906, 3.389, 10.833], [3.632, 4.993, 7.564], [3.628, 3.132, 5.532], [2.006, 7.542, 11.571], [7.448, 6.232, 14.68], [9.55, 0.963, 10.837], [3.632, 10.37, 14.657], [1.202, 9.896, 5.924], [1.726, 8.403, 5.444], [5.306, 4.936, 11.126], [1.096, 9.805, 7.528], [4.09, 7.516, 8.608], [7.354, 10.024, 5.445], [3.598, 1.531, 12.271], [0.13, 2.206, 10.991], [0.926, 2.762, 9.669], [10.402, 6.494, 5.711], [4.089, 9.398, 23.389], [9.345, 9.393, 23.401], [5.235, 0.645, 23.823], [2.61, 9.425, 19.658], [1.112, 4.176, 20.194], [0.309, 2.393, 22.004], [9.63, 7.844, 15.772], [5.561, 5.896, 22.004], [5.231, 4.147, 23.818], [4.918, 4.501, 16.992], [4.085, 5.894, 23.388], [8.091, 2.393, 21.818], [5.725, 0.568, 17.767], [1.426, 0.645, 22.286], [4.294, 5.744, 14.619], [5.819, 6.584, 13.605], [1.791, 1.463, 14.312], [0.86, 6.06, 19.235], [0.312, 9.394, 22.005], [8.086, 5.896, 21.817], [4.515, 8.666, 16.693], [9.419, 3.224, 18.892], [3.841, 7.668, 19.774], [1.421, 7.643, 22.282], [3.39, 3.366, 17.923], [0.49, 2.276, 19.646], [7.131, 7.788, 20.128], [2.795, 0.649, 23.761], [1.956, 0.798, 16.427], [10.488, 7.639, 23.816], [4.064, 5.58, 19.964], [5.231, 7.645, 23.819], [6.443, 5.029, 12.274], [5.924, 0.162, 15.785], [8.049, 0.645, 23.779], [5.291, 8.118, 18.462], [4.086, 2.394, 23.39], [6.78, 0.603, 20.067], [2.834, 5.891, 21.799], [1.335, 7.735, 20.17], [1.422, 4.143, 22.283], [2.84, 9.405, 21.801], [1.072, 7.193, 17.458], [5.566, 9.398, 22.009], [7.869, 2.329, 19.63], [7.007, 4.109, 20.234], [2.792, 4.146, 23.757], [9.343, 2.39, 23.4], [0.306, 5.892, 22.0], [9.449, 6.181, 18.999], [8.046, 7.645, 23.774], [6.677, 4.145, 22.3], [10.488, 4.142, 23.818], [2.944, 3.695, 15.695], [2.839, 2.392, 21.8], [1.802, 9.812, 17.836], [2.792, 7.647, 23.751], [1.604, 0.598, 20.221], [8.25, 9.692, 19.583], [7.487, 4.938, 17.418], [9.34, 5.891, 23.399], [2.699, 5.357, 18.509], [8.045, 4.144, 23.774], [8.095, 9.402, 21.818], [7.637, 5.87, 19.544], [10.492, 0.642, 23.821], [4.461, 10.003, 19.026], [6.681, 0.646, 22.303], [4.246, 3.643, 19.655], [5.565, 2.395, 22.01], [6.676, 7.646, 22.3], [5.427, 8.445, 14.249], [3.897, 1.448, 17.19], [7.148, 1.02, 13.428], [9.716, 9.087, 18.203], [10.06, 5.185, 14.801], [9.175, 6.569, 14.633], [6.668, 3.718, 16.689], [7.989, 2.732, 15.823], [8.853, 1.286, 16.281], [5.746, 3.536, 15.009], [5.671, 6.144, 18.86], [8.242, 6.141, 11.311], [0.306, 8.601, 16.975], [0.936, 9.63, 15.62], [10.206, 9.521, 13.646], [6.843, 9.3, 18.109], [8.05, 0.882, 17.791], [4.106, 5.826, 11.865], [1.667, 2.325, 18.018], [0.005, 1.548, 16.432], [8.656, 0.179, 15.056], [9.407, 0.875, 20.002], [1.25, 3.806, 14.04]]}, "structure_after_r2SCAN": {"cell_angstrom": [10.5, 10.5, 29.0], "elements": "O O O Si O Si O Si O O O Si Si O Si O Si O O Si O O O Si Si O O O Si Si O Si O Si O Si O Si O Si O O Si O Si O O O O Si O O O O O O O O O O Si O Si O Si O O O O O Si O Hf Hf O Hf O O O O O O Hf O Hf Hf O Hf O Hf O O O O O Hf Hf Hf O O Hf O Hf O O O O Hf Hf O O O Hf O O O Hf O O Hf O O O Hf O O O O O O Hf O Hf O O O Hf O O Hf O O Hf O O Ca O O V V O V O O Ca V O Ca O O O O O O O Ca", "tags": "1110100110100011111010010000001110010101011001001011010100111100100011102221121221221211112211121112121211212121221211222122212121112122121212211111111111111111111111", "positions_angstrom": [[2.544, 5.715, 9.821], [9.413, 7.187, 12.902], [4.408, 0.92, 9.787], [3.048, 6.274, 8.409], [5.805, 5.907, 9.797], [3.704, 4.766, 5.944], [3.866, 1.414, 7.454], [5.919, 9.037, 11.245], [9.122, 0.594, 12.282], [5.513, 8.206, 5.329], [6.318, 2.602, 17.668], [8.765, 9.824, 6.262], [5.03, 0.634, 8.271], [2.208, 0.648, 5.505], [2.702, 9.017, 11.217], [4.282, 8.89, 11.352], [5.646, 7.288, 8.931], [6.256, 8.592, 9.666], [8.453, 1.528, 9.796], [8.962, 6.721, 6.453], [2.514, 2.949, 10.125], [8.94, 5.704, 7.733], [10.147, 10.12, 5.418], [2.527, 5.998, 11.422], [7.987, 1.631, 8.249], [7.657, 6.452, 5.483], [0.04, 3.918, 8.89], [5.44, 9.821, 7.38], [5.764, 9.775, 5.773], [8.961, 4.293, 8.529], [2.041, 10.001, 12.386], [4.83, 9.568, 15.077], [1.099, 1.488, 8.673], [3.611, 1.467, 5.854], [2.461, 5.691, 5.341], [4.314, 4.486, 15.177], [8.666, 0.412, 7.452], [2.766, 0.705, 13.224], [1.766, 6.825, 7.588], [1.06, 10.403, 9.008], [6.324, 6.992, 7.527], [8.231, 4.509, 9.907], [3.866, 2.207, 10.648], [6.371, 1.542, 8.321], [6.106, 6.777, 5.921], [6.373, 10.447, 11.737], [8.414, 3.063, 7.599], [5.112, 5.533, 5.518], [2.273, 9.652, 9.796], [1.471, 6.856, 5.979], [6.631, 7.753, 11.955], [10.308, 10.214, 10.049], [4.819, 0.511, 5.177], [1.646, 5.026, 12.27], [8.879, 8.308, 6.858], [4.95, 3.432, 10.749], [3.632, 4.993, 7.564], [3.628, 3.132, 5.532], [2.067, 7.572, 11.566], [7.357, 6.372, 14.592], [9.581, 0.999, 10.816], [3.528, 10.472, 14.521], [1.202, 9.896, 5.924], [1.726, 8.403, 5.444], [5.369, 4.964, 11.06], [1.096, 9.805, 7.528], [4.09, 7.516, 8.608], [7.354, 10.024, 5.445], [3.628, 1.617, 12.192], [0.176, 2.228, 10.98], [0.95, 2.786, 9.644], [10.402, 6.494, 5.711], [4.038, 9.424, 23.025], [9.295, 9.419, 23.037], [5.185, 0.671, 23.459], [2.588, 9.446, 19.326], [1.063, 4.198, 19.831], [0.259, 2.419, 21.641], [9.624, 7.89, 15.482], [5.51, 5.923, 21.64], [5.181, 4.174, 23.454], [4.9, 4.486, 16.733], [4.034, 5.92, 23.025], [8.041, 2.419, 21.454], [5.681, 0.602, 17.498], [1.376, 0.671, 21.923], [4.233, 5.924, 14.528], [5.764, 6.669, 13.448], [1.71, 1.546, 14.099], [0.838, 6.09, 18.863], [0.262, 9.421, 21.642], [8.036, 5.923, 21.454], [4.484, 8.77, 16.45], [9.376, 3.248, 18.53], [3.807, 7.686, 19.456], [1.371, 7.67, 21.919], [3.343, 3.391, 17.641], [0.436, 2.298, 19.303], [7.084, 7.812, 19.761], [2.745, 0.676, 23.398], [1.935, 0.83, 16.144], [10.438, 7.665, 23.452], [4.051, 5.619, 19.631], [5.181, 7.671, 23.456], [6.499, 5.107, 12.198], [5.882, 0.25, 15.492], [7.999, 0.671, 23.416], [5.295, 8.155, 18.184], [4.036, 2.42, 23.027], [6.733, 0.639, 19.717], [2.784, 5.917, 21.436], [1.289, 7.758, 19.811], [1.372, 4.169, 21.92], [2.79, 9.432, 21.438], [1.075, 7.212, 17.101], [5.516, 9.424, 21.646], [7.834, 2.365, 19.279], [6.972, 4.146, 19.873], [2.741, 4.172, 23.394], [9.293, 2.417, 23.037], [0.256, 5.918, 21.637], [9.423, 6.188, 18.629], [7.996, 7.672, 23.411], [6.626, 4.172, 21.936], [10.438, 4.168, 23.455], [2.893, 3.765, 15.447], [2.788, 2.419, 21.436], [1.771, 9.821, 17.513], [2.742, 7.673, 23.388], [1.564, 0.62, 19.862], [8.23, 9.736, 19.227], [7.466, 4.921, 17.055], [9.29, 5.917, 23.036], [2.683, 5.383, 18.178], [7.995, 4.17, 23.41], [8.045, 9.429, 21.455], [7.609, 5.888, 19.17], [10.442, 0.668, 23.458], [4.444, 10.029, 18.772], [6.63, 0.672, 21.94], [4.207, 3.683, 19.366], [5.515, 2.421, 21.647], [6.626, 7.672, 21.937], [5.296, 8.55, 13.975], [3.861, 1.473, 16.946], [7.119, 1.133, 13.314], [9.706, 9.127, 17.895], [9.9, 5.158, 14.688], [9.088, 6.574, 14.445], [6.623, 3.719, 16.332], [7.873, 2.654, 15.441], [8.806, 1.273, 16.0], [5.664, 3.659, 14.678], [5.645, 6.172, 18.497], [8.2, 6.266, 11.082], [0.31, 8.644, 16.668], [0.908, 9.663, 15.313], [10.148, 9.434, 13.427], [6.823, 9.34, 17.765], [8.025, 0.908, 17.527], [4.16, 5.851, 11.801], [1.616, 2.355, 17.683], [-0.048, 1.564, 16.129], [8.604, 0.081, 14.88], [9.37, 0.907, 19.692], [1.098, 3.816, 13.93]]}, "run_times": ["melt and quench of 2 cells with the learned potential PET-MAD, 64 runs (166 atoms): 2,355 to 5,177 s each on 4 vCPUs (AMD EPYC, Intel Xeon).", "r²SCAN relaxation, 128 runs (166 atoms): 123 to 894 s each on 16 vCPUs (AMD EPYC, Intel Xeon).", "HSE06 single point, 4 runs (166 atoms): 862 to 1,132 s each on 16 vCPUs (Intel Xeon)."]}